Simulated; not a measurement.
{"formula": "Ba4AsH5", "space_group": "C2/m", "property": "refractive index and optical absorption", "method": {"name": "r²SCAN+rVV10 by independent particles, moved to HSE06's gap, without excitons, local fields, phonons or spin–orbit coupling", "program": "dft", "known_error": "In our tests on 54 crystals with direct gaps over 1.2 eV, it missed the refractive index measured below the gap by 3% on average, while Abbe numbers were about a quarter too high, and absorption near the edge was often only half the measured."}, "notes": ["The onsets share the error of HSE06's gap. In our tests on 150 semiconductors to which it gave 1 to 4 eV, HSE06 missed the measured gap by 0.3 eV on average, and was up to about 1 eV too narrow in ionic ones.", "Coordinates of k are in the reciprocal axes of the conventional cell.", "The remaining notes are on the crystal's structure and ground state.", "The gap in r²SCAN+rVV10 is typically 20 to 30% too narrow, by our tests."], "structure": {"cell": {"a": 14.815, "b": 4.462, "c": 7.666, "beta": 103.27}, "sites": [["Ba", "4i", 0.1481, 0, 0.3639], ["Ba", "4i", 0.3825, 0, 0.158], ["As", "2a", 0, 0, 0], ["H", "2c", 0, 0, 0.5], ["H", "4i", 0.2529, 0, 0.8096], ["H", "4i", 0.3335, 0, 0.4649]], "relaxed_in": "r²SCAN+rVV10", "starting_structure": "a calculated one from the Alexandria database"}, "values": {"refractive_index_at_long_wavelengths": 2.25, "electronic_permittivity": 5.07, "refractive_index_at_589_nm": 2.59, "refractive_index_at_589_nm_by_polarisation": {"at 28° from c": 2.49, "along b": 2.61, "at 42° from a": 2.66}, "birefringence_at_long_wavelengths": 0.058, "birefringence_at_589_nm": 0.164, "abbe_number": null, "onset_of_direct_absorption_at_1_per_μm_eV": 2.26, "onset_above_band_gap_eV": 0.43, "onset_of_direct_absorption_at_10_per_μm_eV": 2.55, "direct_absorption_at_589_nm_per_μm": 0, "efficiency_of_an_ideal_solar_cell_0.5_μm_thick_by_direct_absorption_percent": 13.8}, "ground_state": {"method": "r²SCAN+rVV10", "program": "dft", "energy_above_hull_meV_per_atom": 80, "magnetic_order": "none"}, "notes_on_the_results": {"notes": ["Every transition is moved up by 0.45 eV, which makes the least direct gap 2.18 eV, as in HSE06. The band gap in HSE06 is 1.83 eV, and without phonons nothing is absorbed between the two.", "The transition across r²SCAN+rVV10's least direct gap, at the zone-boundary point k = (0.5, 0.5, −0.5), is weak: its Kane energy 2|p|²/m is 0.14 eV, as a mean over polarisations. The first transition at that point whose mean Kane energy is 1 eV or more lies 2.09 eV higher.", "Some polarisation reaches 1 per μm at 2.22 eV, and at 2.46 eV all of them do, a spread of 0.24 eV. The first polarisation lies at 27° from c and the last at 20° from a, 83° apart.", "Up to 9 eV, the mean ε₂, smoothed by 0.1 eV, has peaks of 4.5 at 3.0 eV, 4.6 at 4.2 eV and 5.8 at 5.6 eV.", "The mean index rises by 0.4167 from 656 to 486 nm, for an Abbe number of 3.8, which doesn't count, since the crystal absorbs at or near those wavelengths.", "Sunlight (AM1.5G) offers 18.8 mA/cm² above the band gap of 1.83 eV, of which a film 500 nm thick on a mirror, with no reflection at its front, absorbs 9.9 by direct transitions. With only the radiative loss of a perfect absorber with that gap, a film's efficiency would be 13.8%. With so indirect a gap a real film also absorbs with a phonon's help, as silicon does, and could be far more efficient."]}, "run_times": {"this_property": ["HSE06 single point with band energies (10 atoms, 72 k-points, bands at 6 k-points): 23 s on 16 vCPUs (Intel Xeon).", "r²SCAN+rVV10 single point with independent-particle optics (10 atoms, 80 k-points, 40-point k-mesh for the optics, 96 bands, k·p interpolation between the k-points): 67 s on 4 vCPUs (Intel Xeon).", "r²SCAN+rVV10 single point with independent-particle optics (10 atoms, 80 k-points, 1 k-point for the optics, 38 empty bands): 40 s on 4 vCPUs (Intel Xeon).", "Together these used 13 vCPU-minutes."]}}